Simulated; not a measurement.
{"formula": "Mn2AlCr3Se8", "space_group": "R-3m", "property": "refractive index and optical absorption", "method": {"name": "r²SCAN by independent particles, moved to HSE06's gap, without excitons, local fields, phonons or spin–orbit coupling", "program": "dft", "known_error": "We have no test on magnets, and in our tests on 54 other crystals with direct gaps over 1.2 eV, it missed the refractive index measured below the gap by 3% on average."}, "notes": ["In a magnet one shift for all transitions is crude, and those within an ion's own shell, which colour many such crystals, are missing.", "HSE06 can open a false gap in a magnetic chalcogenide, pnictide or intermetallic compound of V, Cr, Fe, Co or Ni that is really a metal, or make a real gap far too wide: in one of our tests three times the measured one.", "The onsets share the error of HSE06's gap. In our tests on 44 magnetic insulators of 3d metals, HSE06 missed the measured gap, mostly an edge of absorption, by 0.7 eV on average, and was usually too wide.", "Coordinates of k are in the reciprocal axes of the conventional cell.", "The remaining notes are on the crystal's structure and ground state.", "r²SCAN can choose the wrong magnetic order, or give one to a crystal that really has none."], "caution": "Some of these results are doubtful; see the notes after them.", "values": {"refractive_index_at_long_wavelengths": 2.89, "electronic_permittivity": 8.34, "refractive_index_at_589_nm": 3.62, "refractive_index_at_589_nm_by_polarisation": {"across c": 3.62, "along c": 3.63}, "birefringence_at_long_wavelengths": 0.011, "birefringence_at_589_nm": 0.008, "abbe_number": null, "onset_of_direct_absorption_at_1_per_μm_eV": 1.93, "onset_above_band_gap_eV": 0.79, "onset_of_direct_absorption_at_10_per_μm_eV": 2.26, "direct_absorption_at_589_nm_per_μm": 4.8, "efficiency_of_an_ideal_solar_cell_0.5_μm_thick_by_direct_absorption_percent": 12.2}, "structure": {"cell": {"a": 7.558, "c": 18.407}, "sites": [["Mn", "6c", 0, 0, 0.3757], ["Al", "3a", 0, 0, 0], ["Cr", "9d", 0.5, 0, 0.5], ["Se", "6c", 0, 0, 0.2395], ["Se", "18h", 0.1523, 0.8477, 0.0868]], "relaxed_in": "r²SCAN", "starting_structure": "a calculated one, made by putting other elements into a structure from the Materials Project or the Crystallography Open Database and relaxing it with the learned potential PET-OMat"}, "ground_state": {"method": "r²SCAN", "program": "dft", "energy_above_hull_meV_per_atom": 7, "magnetic_order": "ferromagnetic"}, "notes_on_the_results": {"notes": ["Every transition is moved up by 0.71 eV, which makes the least direct gap 1.91 eV, as in HSE06. The band gap in HSE06 is 1.14 eV, and without phonons nothing is absorbed between the two.", "The transition across r²SCAN's least direct gap, at a point near k = (0, 0.37, 0.88), is weak: its Kane energy 2|p|²/m is 0.33 eV, as a mean over polarisations (0.09 across c and 0.82 along c). The first transition at that point whose mean Kane energy is 1 eV or more lies 1.29 eV higher.", "Some polarisation reaches 1 per μm at 1.91 eV, and at 2.06 eV all of them do, a spread of 0.15 eV. By axis, it is first reached at 2.06 eV across c and 1.91 eV along c.", "Up to 9 eV, the mean ε₂, smoothed by 0.1 eV, has peaks of 7.3 at 2.7 eV and 9.3 at 4.5 eV.", "Light of 589 nm lies above the direct gap, so the index there is the real part of a complex one, which we haven't tested and which can change fast with the wavelength. The mean index rises by 0.2422 from 656 to 486 nm, for an Abbe number of 10.8, which doesn't count, since the crystal absorbs at or near those wavelengths.", "Sunlight (AM1.5G) offers 42.9 mA/cm² above the band gap of 1.14 eV, of which a film 500 nm thick on a mirror, with no reflection at its front, absorbs 16.1 by direct transitions. With only the radiative loss of a perfect absorber with that gap, a film's efficiency would be 12.2%. With so indirect a gap a real film also absorbs with a phonon's help, as silicon does, and could be far more efficient.", "The remaining notes are on the crystal's structure and ground state.", "The gap depends on the magnetic order: on the k-points of the final runs in r²SCAN, an order with opposed spins at +2.7 meV per Mn or Cr atom has a gap about 0.4 eV wider than the given order's.", "Without a U, the gap in r²SCAN of a compound with moments on an open d shell can be several times too narrow."]}, "run_times": {"this_property": ["HSE06 single point with band energies (14 atoms, 3×3×3 k-mesh, bands at 6 k-points, spin-polarised): 45 s on 16 vCPUs (AMD EPYC).", "PBEsol+U single point, 6 runs (14 atoms, 2×2×2 k-mesh, spin-polarised): 5 to 8 s each on 4 vCPUs, summing to 44 s.", "PBEsol+U search for the lowest filling of the orbitals (14 atoms, 2×2×2 k-mesh, spin-polarised, light settings): 33 s on 4 vCPUs (AMD EPYC).", "HSE06 single point with band energies (14 atoms, 3×3×3 k-mesh, bands at 6 k-points, spin-polarised): 2.2 min on 16 vCPUs (AMD EPYC).", "r²SCAN single point with independent-particle optics (14 atoms, 128 k-points, 194 bands, k·p interpolation between the k-points, spin-polarised): 2.9 min on 4 vCPUs (AMD EPYC).", "r²SCAN single point with independent-particle optics (14 atoms, 128 k-points, 1 k-point for the optics, 46 empty bands, spin-polarised): 89 s on 4 vCPUs (AMD EPYC).", "Together these used 70 vCPU-minutes."]}}